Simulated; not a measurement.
{"material": "amorphous SiO₂/largely crystalline HfO₂ with an oxide layer of 50% Al and 50% Eu", "family": "dipole layers between amorphous silica and largely crystalline hafnia", "design": {"dopant": "Eu", "codopant": "Al", "share": 50}, "added_cations_1e14_per_cm2": {"Al": 3.63, "Eu": 3.63}, "method": "Learned potentials made this structure. NEP89 quenched the two films, and PET-MAD relaxed them, and then, with every mass set to 25 u, melted the middle of the stack at 5000 K, held it at 3200 K for 4.5 ps, cooled it to 1400 K in 9 ps and then to 100 K, and relaxed it. r²SCAN in VASP at 420 eV (PAW, Γ point, dipole correction) then relaxed it for up to 12 steps, towards 0.12 eV/Å. Atoms tagged 0 stayed where the potentials put them, and those tagged 2 moved as one body. A threshold shift is the vacuum step of a blank, which is the same stack with a layer of HfO₂, less this stack's. The learned potential is poor for open 4f shells, so it melted Y in place of Eu, and only the DFT relaxation tells the two apart. There Eu is trivalent, with its 4f electrons held in the core, so their levels are left out of the gap. Our DFT code has no PAW file of Eu, Gd or Yb with 4f in the core, so VASP calculated these cells. The undoped ones are our DFT code's.", "check_against_measurements": "This method missed its check: for six elements, differences between mean shifts were 0.32 V off, where 0.25 was allowed and predicting no change gives 0.44. That supports a large change's direction, and not its size. The other quantities are unchecked. Measured with Al alone, in other stacks: +40 mV for each 10¹⁴/cm² (Suarez-Segovia et al., IEEE Electron Device Letters), and +0.12 V for 0.56 nm of its oxide (Zheng et al., IEEE Transactions on Electron Devices, 2022). No measured shift was compared for Eu.", "limits": "There is no silicon channel, gate metal or fixed charge, and the layer was put at the interface by hand. The potentials have no explicit long-range electrostatics. PET-MAD's energies favour large dipoles more than r²SCAN's do, so it probably exaggerates differences between layers. The slab's free faces can set its gap. The melt's height is fixed by an assumed volume for each oxide, which the added thickness mostly repeats.", "note": "This is one small glass. Its step scatters from glass to glass by 0.6 to 1.2 V, depending on the layer, so only the mean of many is a prediction. A state's shares are of its weight inside VASP's PAW spheres, and another division would give other shares.", "zero_of_the_shifts": "The blank only adds HfO₂ to HfO₂, which should shift nothing, yet its vacuum step lies 0.26 ± 0.05 V from that of the stack with no layer, for an unknown cause. So the zero of these shifts is unsure by about that much, and those from the blank were mostly more negative than the measured ones. This layer's mean shift is negative from the blank and positive from the stack with no layer, so the calculation doesn't show which way it moves a threshold.", "threshold_shift_of_all_cells_V": {"mean": -0.202, "standard_error": 0.072, "cells": 128, "mean_from_the_stack_with_no_layer": 0.062}, "r2SCAN": {"vacuum_step_hafnia_less_silica_eV": -1.244, "slab_gap_eV": 4.144, "highest_filled_state_shares": {"O": 0.95, "Si": 0.0, "Hf": 0.05, "Al": 0.0, "Eu": 0.0}, "lowest_empty_state_shares": {"O": 0.17, "Si": 0.01, "Hf": 0.67, "Al": 0.0, "Eu": 0.15}, "threshold_shift_V": -0.578, "largest_force_left_eV_per_angstrom": 0.101, "dopants": {"Al": {"effective_coordination_number": 3.88, "oxygen_bond_angstrom": 1.77, "share_of_its_oxygens_on_Si": 0.43, "share_of_its_oxygens_on_Hf": 0.57}, "Eu": {"effective_coordination_number": 5.15, "oxygen_bond_angstrom": 2.28, "share_of_its_oxygens_on_Si": 0.37, "share_of_its_oxygens_on_Hf": 0.79}}, "Si_O_Si_bridges": 42, "oxygens_on_one_Si": 13, "O_O_bonds": 0}, "structure_from_the_learned_potentials": {"cell_angstrom": [10.5, 10.5, 29.0], "elements": "O O Si O O O O O O Si Si Si Si O O Si O Si O O O Si Si O O Si O O Si O O O O Si O Si Si O O Si O O O O O O O O Si O O O Si O O O O Si Si Si Si O Si Si O O O O O Si O O Hf O O Hf O Hf Hf O O O Hf Hf O O Hf O Hf O Hf O O O Hf O Hf O O O O O Hf O O O O O O O O O O O O O O O O Hf O O Hf Hf O O O Hf O O Hf Hf O O O Hf O O Hf Hf O Hf Hf Hf O Al O Eu O O O O O O O Al Eu O O Al Al Eu Eu O", "tags": "11001001010010001110111011101010100111100110100101100101011000010011101021212121212121112222221211111221222211121111211111121122221122221221212211111111111111111111", "positions_angstrom": [[2.315, 2.06, 9.712], [3.031, 9.294, 12.307], [0.344, 5.976, 6.257], [9.718, 9.804, 5.445], [3.023, 4.61, 9.054], [4.152, 6.838, 7.944], [7.251, 0.693, 5.33], [7.239, 4.509, 11.354], [0.529, 8.757, 7.564], [6.964, 0.104, 11.391], [0.458, 9.596, 8.936], [3.5, 6.407, 6.517], [4.322, 7.104, 10.891], [6.832, 5.11, 6.807], [0.654, 3.058, 7.988], [5.507, 4.121, 6.675], [6.96, 10.274, 9.822], [1.934, 8.486, 11.351], [7.933, 5.61, 9.184], [6.113, 8.684, 7.949], [2.748, 1.709, 13.579], [4.619, 4.489, 9.455], [8.342, 5.605, 10.757], [4.323, 5.068, 6.06], [1.019, 6.632, 14.297], [0.453, 8.017, 14.959], [2.701, 7.01, 11.115], [5.189, 3.599, 8.183], [0.76, 2.048, 9.249], [5.562, 2.706, 5.803], [4.984, 7.506, 12.308], [8.28, 10.356, 7.533], [7.04, 1.725, 11.47], [6.818, 10.139, 8.216], [4.544, 0.043, 5.413], [2.695, 3.518, 10.2], [6.306, 3.537, 15.077], [5.627, 10.1, 12.125], [1.744, 9.204, 9.896], [5.759, 1.071, 5.967], [3.595, 9.379, 7.564], [4.519, 8.42, 9.957], [4.243, 3.51, 10.81], [9.48, 6.137, 7.186], [1.69, 4.056, 11.319], [8.721, 3.647, 7.537], [3.735, 7.748, 5.555], [0.472, 8.388, 12.023], [0.486, 8.895, 5.93], [10.399, 2.438, 10.573], [9.812, 4.975, 11.072], [1.92, 6.02, 6.734], [4.563, 8.34, 8.368], [8.979, 3.059, 12.569], [1.916, 9.595, 5.485], [5.098, 5.852, 10.189], [0.292, 7.362, 5.36], [4.594, 9.038, 12.814], [7.411, 3.124, 12.156], [8.717, 0.44, 6.061], [3.476, 9.358, 5.935], [0.119, 4.393, 5.778], [10.071, 3.192, 6.772], [10.485, 3.652, 11.745], [9.642, 1.796, 6.06], [0.574, 0.648, 8.56], [1.141, 10.356, 17.805], [9.552, 8.626, 14.48], [6.516, 3.207, 13.52], [8.234, 5.179, 7.674], [8.293, 9.872, 12.173], [5.866, 0.78, 7.563], [6.616, 5.9, 22.144], [0.617, 3.704, 13.33], [4.867, 7.013, 21.853], [8.554, 4.279, 17.619], [6.614, 4.526, 23.616], [4.859, 0.046, 19.307], [1.368, 3.236, 23.244], [9.904, 3.414, 18.745], [3.117, 4.527, 23.615], [6.662, 0.556, 20.045], [8.367, 8.486, 23.24], [1.43, 9.631, 19.574], [1.369, 9.741, 21.657], [5.497, 6.948, 17.391], [0.172, 1.547, 18.052], [1.448, 5.516, 17.968], [3.115, 5.9, 22.141], [3.116, 9.776, 23.616], [10.117, 0.653, 22.14], [10.116, 4.529, 23.617], [3.117, 2.086, 23.67], [6.617, 7.336, 23.669], [10.313, 7.032, 18.469], [1.368, 4.49, 21.66], [1.292, 5.495, 15.887], [10.29, 5.742, 20.002], [4.296, 4.685, 17.809], [3.158, 0.614, 16.171], [8.366, 6.23, 17.976], [8.365, 4.491, 21.661], [8.367, 3.236, 23.243], [3.932, 8.76, 18.657], [10.117, 2.088, 23.668], [3.116, 7.335, 23.666], [4.867, 1.764, 21.853], [10.117, 7.339, 23.668], [0.713, 1.919, 16.094], [3.19, 6.758, 16.443], [10.048, 4.507, 16.118], [8.365, 9.74, 21.656], [7.821, 0.525, 14.942], [10.267, 0.607, 19.958], [5.623, 10.426, 17.347], [3.007, 0.359, 20.054], [8.366, 7.015, 21.852], [3.103, 5.393, 20.011], [8.594, 0.871, 17.811], [6.968, 1.112, 16.573], [4.646, 2.12, 18.871], [1.692, 7.707, 19.091], [1.681, 0.608, 14.766], [6.616, 0.65, 22.143], [10.326, 0.733, 13.884], [1.823, 2.659, 18.626], [10.116, 9.779, 23.609], [1.368, 8.486, 23.24], [4.866, 9.738, 21.659], [1.368, 1.767, 21.853], [8.362, 10.037, 19.523], [1.217, 4.322, 19.585], [4.868, 4.488, 21.658], [6.617, 2.086, 23.669], [6.617, 9.777, 23.615], [4.867, 8.484, 23.242], [6.922, 3.572, 18.463], [8.366, 1.767, 21.852], [3.116, 0.65, 22.144], [5.278, 4.016, 19.46], [1.366, 7.016, 21.851], [3.37, 6.778, 18.535], [10.116, 5.901, 22.144], [4.868, 3.235, 23.242], [0.25, 7.393, 16.509], [6.8, 6.957, 18.587], [5.446, 2.397, 15.845], [2.837, 3.699, 13.26], [9.637, 9.213, 9.753], [2.788, 4.218, 15.429], [5.694, 5.0, 15.21], [9.915, 8.68, 19.409], [6.224, 5.854, 19.853], [7.208, 8.588, 18.972], [8.337, 7.097, 11.325], [4.691, 5.733, 16.389], [3.406, 2.555, 17.008], [7.759, 3.26, 15.872], [1.686, 9.095, 15.049], [9.356, 8.514, 11.303], [8.953, 10.14, 13.888], [9.685, 2.736, 14.667], [3.921, 9.107, 16.284], [4.757, 9.095, 14.39]]}, "structure_after_r2SCAN": {"cell_angstrom": [10.5, 10.5, 29.0], "elements": "O O Si O O O O O O Si Si Si Si O O Si O Si O O O Si Si O O Si O O Si O O O O Si O Si Si O O Si O O O O O O O O Si O O O Si O O O O Si Si Si Si O Si Si O O O O O Si O O Hf O O Hf O Hf Hf O O O Hf Hf O O Hf O Hf O Hf O O O Hf O Hf O O O O O Hf O O O O O O O O O O O O O O O O Hf O O Hf Hf O O O Hf O O Hf Hf O O O Hf O O Hf Hf O Hf Hf Hf O Al O Eu O O O O O O O Al Eu O O Al Al Eu Eu O", "tags": "11001001010010001110111011101010100111100110100101100101011000010011101021212121212121112222221211111221222211121111211111121122221122221221212211111111111111111111", "positions_angstrom": [[2.302, 2.073, 9.715], [2.998, 9.258, 12.312], [0.344, 5.976, 6.257], [9.718, 9.804, 5.445], [3.012, 4.619, 9.042], [4.152, 6.838, 7.944], [7.251, 0.693, 5.33], [7.184, 4.527, 11.366], [0.529, 8.757, 7.564], [6.904, 0.108, 11.391], [0.458, 9.596, 8.936], [3.5, 6.407, 6.517], [4.301, 7.096, 10.881], [6.832, 5.11, 6.807], [0.654, 3.058, 7.988], [5.507, 4.121, 6.675], [6.943, 10.286, 9.823], [1.902, 8.462, 11.351], [7.91, 5.597, 9.18], [6.113, 8.684, 7.949], [2.597, 1.642, 13.621], [4.608, 4.486, 9.45], [8.297, 5.612, 10.756], [4.323, 5.068, 6.06], [0.884, 6.578, 14.323], [0.317, 7.968, 14.967], [2.682, 6.993, 11.103], [5.189, 3.599, 8.183], [0.749, 2.046, 9.245], [5.562, 2.706, 5.803], [4.97, 7.491, 12.297], [8.28, 10.356, 7.533], [6.932, 1.733, 11.488], [6.818, 10.139, 8.216], [4.544, 0.043, 5.413], [2.667, 3.539, 10.196], [6.196, 3.502, 15.108], [5.571, 10.093, 12.117], [1.734, 9.192, 9.899], [5.759, 1.071, 5.967], [3.595, 9.379, 7.564], [4.503, 8.417, 9.955], [4.218, 3.52, 10.806], [9.48, 6.137, 7.186], [1.643, 4.059, 11.305], [8.721, 3.647, 7.537], [3.735, 7.748, 5.555], [0.433, 8.365, 12.011], [0.486, 8.895, 5.93], [10.37, 2.425, 10.555], [9.761, 4.971, 11.058], [1.92, 6.02, 6.734], [4.563, 8.34, 8.368], [8.926, 3.03, 12.507], [1.916, 9.595, 5.485], [5.085, 5.849, 10.18], [0.292, 7.362, 5.36], [4.561, 9.015, 12.813], [7.353, 3.131, 12.151], [8.717, 0.44, 6.061], [3.476, 9.358, 5.935], [0.119, 4.393, 5.778], [10.071, 3.192, 6.772], [10.434, 3.641, 11.724], [9.642, 1.796, 6.06], [0.574, 0.648, 8.56], [1.021, 10.364, 17.853], [9.415, 8.566, 14.465], [6.524, 3.228, 13.559], [8.234, 5.179, 7.674], [8.23, 9.876, 12.174], [5.866, 0.78, 7.563], [6.46, 5.86, 22.162], [0.543, 3.678, 13.309], [4.711, 6.973, 21.871], [8.41, 4.27, 17.655], [6.458, 4.487, 23.634], [4.721, -0.008, 19.359], [1.212, 3.196, 23.262], [9.749, 3.395, 18.76], [2.962, 4.487, 23.633], [6.515, 0.524, 20.084], [8.211, 8.446, 23.258], [1.266, 9.608, 19.605], [1.214, 9.701, 21.675], [5.38, 6.907, 17.417], [0.008, 1.521, 18.099], [1.29, 5.483, 18.001], [2.96, 5.86, 22.159], [2.96, 9.737, 23.634], [9.961, 0.613, 22.158], [9.961, 4.489, 23.634], [2.961, 2.046, 23.688], [6.461, 7.296, 23.687], [10.183, 7.004, 18.484], [1.212, 4.451, 21.678], [1.166, 5.477, 15.927], [10.142, 5.728, 20.029], [4.156, 4.661, 17.876], [3.023, 0.541, 16.172], [8.234, 6.212, 18.022], [8.209, 4.451, 21.679], [8.211, 3.196, 23.261], [3.839, 8.695, 18.737], [9.961, 2.048, 23.686], [2.96, 7.296, 23.684], [4.711, 1.724, 21.871], [9.961, 7.299, 23.686], [0.607, 1.885, 16.153], [3.05, 6.694, 16.488], [9.912, 4.504, 16.171], [8.209, 9.701, 21.674], [7.691, 0.478, 14.986], [10.109, 0.57, 19.991], [5.491, 10.426, 17.405], [2.864, 0.302, 20.082], [8.21, 6.975, 21.87], [2.927, 5.385, 20.049], [8.446, 0.828, 17.848], [6.834, 1.086, 16.604], [4.509, 2.092, 18.941], [1.547, 7.703, 19.087], [1.539, 0.552, 14.815], [6.46, 0.61, 22.161], [10.194, 0.672, 13.947], [1.637, 2.618, 18.72], [9.96, 9.739, 23.627], [1.212, 8.446, 23.258], [4.71, 9.698, 21.677], [1.212, 1.728, 21.871], [8.205, 10.001, 19.555], [1.053, 4.306, 19.617], [4.712, 4.449, 21.676], [6.462, 2.046, 23.687], [6.461, 9.737, 23.633], [4.711, 8.444, 23.26], [6.771, 3.559, 18.471], [8.21, 1.727, 21.87], [2.96, 0.61, 22.162], [5.142, 3.973, 19.496], [1.21, 6.976, 21.869], [3.219, 6.749, 18.582], [9.96, 5.861, 22.162], [4.712, 3.195, 23.26], [0.12, 7.364, 16.527], [6.665, 6.928, 18.632], [5.322, 2.337, 15.82], [2.803, 3.664, 13.285], [9.628, 9.226, 9.753], [2.635, 4.186, 15.473], [5.533, 4.943, 15.251], [9.759, 8.664, 19.368], [6.07, 5.817, 19.885], [7.032, 8.563, 19.041], [8.297, 7.111, 11.308], [4.559, 5.681, 16.455], [3.218, 2.504, 17.059], [7.618, 3.231, 15.951], [1.546, 9.046, 15.05], [9.317, 8.527, 11.296], [8.814, 10.096, 13.918], [9.557, 2.728, 14.675], [3.839, 9.03, 16.295], [4.742, 9.057, 14.387]]}, "run_times": ["melt and quench of 2 cells with the learned potential PET-MAD, 64 runs (164 atoms): 2,429 to 6,359 s each on 4 vCPUs (AMD EPYC, Intel Xeon).", "r²SCAN relaxation in VASP, 128 runs (164 atoms): 1,006 to 4,947 s each on 16 vCPUs (AMD EPYC, Intel Xeon).", "HSE06 single point in VASP, 4 runs (164 atoms): 1,212 to 1,855 s each on 16 vCPUs (AMD EPYC)."]}